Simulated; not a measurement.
{"formula": "SrMgAg4Al2", "space_group": "R-3m", "property": "electric field gradients and quadrupole couplings", "method": {"name": "r²SCAN", "program": "dft", "known_error": "In our tests on 74 crystals, 83 quadrupole couplings of various elements lay typically 10% from the measured ones, and within 25% four times in five, though small ones can be far off."}, "notes": ["The gradients are for atoms at rest. Vzz is the tensor's principal value of largest size. A coupling is the size of eQVzz/h, for the isotope's tabulated quadrupole moment Q (Stone, IAEA, INDC(NDS)-0833, 2021). A site's number counts its element's sites in the structure's order."], "caution": "Some of these results are doubtful; see the notes after them.", "structure": {"cell": {"a": 4.528, "c": 27.852}, "sites": [["Sr", "3a", 0, 0, 0], ["Mg", "3b", 0, 0, 0.5], ["Ag", "6c", 0, 0, 0.1302], ["Ag", "6c", 0, 0, 0.4057], ["Al", "6c", 0, 0, 0.2379]], "relaxed_in": "r²SCAN", "starting_structure": "a calculated one from the Alexandria database"}, "values": {"sites": {"Sr": {"Vzz_1e21_V_per_m2": -1.28, "asymmetry": 0.0, "isotope": "87Sr", "quadrupole_coupling_size_MHz": 9.45, "highest_NQR_line_MHz": 1.57}, "Mg": {"Vzz_1e21_V_per_m2": 0.07, "asymmetry": 0.0, "isotope": "25Mg", "quadrupole_coupling_size_MHz": 0.358, "highest_NQR_line_MHz": 0.107}, "Ag1": {"Vzz_1e21_V_per_m2": 0.62, "asymmetry": 0.0}, "Ag2": {"Vzz_1e21_V_per_m2": 8.21, "asymmetry": 0.0}, "Al": {"Vzz_1e21_V_per_m2": 1.3, "asymmetry": 0.0, "Vzz_axis": "along c (towards a neighbouring Ag)", "isotope": "27Al", "quadrupole_coupling_size_MHz": 4.59, "highest_NQR_line_MHz": 1.38}}}, "ground_state": {"method": "r²SCAN", "program": "dft", "energy_above_hull_meV_per_atom": 96, "magnetic_order": "none"}, "notes_on_the_results": {"notes": ["By Löwdin's projections, Al's p orbital along the axis of Vzz holds 0.96 electrons, and the two across it 0.97 each on average. These counts move charge from anions to cations, so they compare only between sites with like neighbours, and to about 0.03 electron. In our tests an imbalance of under 0.2 electron followed the gradient poorly.", "At Sr, Mg, Ag1 and Ag2, a coarser mesh of k-points may change the gradient by up to a quarter, or by 0.04 × 10²¹ V/m² where it is small."]}, "run_times": {"this_property": ["r²SCAN single point with electric field gradients, 2 runs (8 atoms): 9 s (1,372 k-points) and 13 s (2,700 k-points) on 16 vCPUs (Intel Xeon).", "r²SCAN single point (8 atoms, 578 k-points): 37 s on 4 vCPUs (Intel Xeon).", "Together these used 8.3 vCPU-minutes."]}}